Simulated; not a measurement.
{"formula": "CaCoCl4", "space_group": "Cmcm", "property": "Bader charges", "method": {"name": "r²SCAN+U+rVV10 (U = 2.3 eV on Co), with Bader's analysis of the density", "program": "our DFT code", "known_error": "In our tests on over 100 crystals, our DFT code's and VASP's mean charges of an element differed by 0.01 e in the median, and by about 0.3 e at most, in perchlorates, where our DFT code's match a calculation with all the electrons."}, "notes": ["A Bader charge is not an oxidation state: in a salt it's usually smaller, and in an alloy it also counts how the atoms share the space.", "Our own script averages the atoms' charges, and gives any maximum of the density on a bond between two like atoms of a non-metal or metalloid to those atoms.", "The remaining notes are on the crystal's structure and ground state.", "In our tests on five chlorides and bromides, the gap in r²SCAN with a U was up to 1.5 eV too narrow.", "r²SCAN+U+rVV10 can choose the wrong magnetic order, or give one to a crystal that really has none."], "values": {"mean_charges_e": {"Ca": 1.61, "Co": 1.25, "Cl": -0.72}, "mean_basin_volumes_Å3": {"Ca": 13.3, "Co": 13.0, "Cl": 32.0}}, "structure": {"cell": {"a": 7.455, "b": 9.752, "c": 8.511}, "sites": [["Ca", "4a", 0, 0, 0], ["Co", "4c", 0, 0.3781, 0.25], ["Cl", "8f", 0, 0.2755, 0.0125], ["Cl", "8g", 0.2373, 1.0053, 0.25]], "relaxed_in": "r²SCAN+U+rVV10 (U = 2.3 eV on Co)", "starting_structure": "a calculated one from the Alexandria database"}, "ground_state": {"method": "r²SCAN+U+rVV10", "program": "our DFT code", "energy_above_hull_meV_per_atom": 70, "magnetic_order": "antiferromagnetic"}, "run_times": {"this_property": ["Our DFT code, r²SCAN+U+rVV10 single point with Bader charges (24 atoms, 96 k-points, spin-polarised): 1.7 min on 16 vCPUs (Intel Xeon)."]}}